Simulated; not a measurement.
{"title": "The resistivity that dilute Si adds to Cu", "method": "Plane-wave PAW DFT in our DFT code, at 570 eV with a Fermi–Dirac smearing of 0.1 eV. In a small cell of 64 sites, r²SCAN relaxed each defect from one or more shaken starts with no symmetry, and the lowest end was searched for lower electronic and magnetic states in each functional but LAK, which is run without spin, and only where r²SCAN finds no moment. A moment that gains under 0.01 eV is dropped. That form, and up to two within 0.2 eV of it, were then relaxed with their symmetry held in a large cell of 216 sites at the crystal's own lattice, which chose between them. The resistivity is that of a lone defect in the infinite metal, to all orders in the large cell's self-consistent potential (on 4×4×4 k-points), and is averaged over its equivalent sites and orientations. One at.% is one defect for each 100 of the crystal's atoms. PBEsol, RPBE and LAK take the same structure, scaled to their own volume of the crystal. It's the cold, dilute limit, with no phonons, clusters or Kondo effect, and with no spin–orbit coupling unless that is named.", "our tests": "In our r²SCAN tests on about ten symmetric defects in six good metals, a denser mesh or a smearing of 0.04 eV changed the resistivity by at most 2%, and a cell of half the size by at most 4% (or 5% for one very weak scatterer). On 28 impurities' places, about twice as many fresh starts of the same kinds found nothing lower by more than about 0.01 eV, but other kinds of start often did. The functionals' spread is no bound on the error. Where H, B, C, N, O, F, P, S, Cl or Ar stands for a host atom, it was also searched from farther off that site. That found a lower form or pair at about one site in five, as their records say. Other guests had that search only in a few roomy hosts. About 600 of the searched sites also had a wider search in VASP, which led to a still lower form or pair at about 4% of them, so some of the rest probably have one too.", "lab check": "This method passed its lab check on elemental metals. The main method differed from the measured residual resistivities of 67 solutes and vacancies, in 12 elemental metals, by 30% on average, where our limit for passing is 35%. The 6 vacancies were off by a factor of 1.6 on average (5 too high), and the 12 solutes in cobalt by a factor of 1.6 on average (11 too low). The worst was a magnetic solute, too low by a factor of 4.9 in r²SCAN, but within a quarter in three other functionals. The main method differed from 6 less certain values, among them Ru's only two, by a factor of 2.3 on average. We found no measurement for Rh, Ir or a compound.", "host": {"formula": "Cu", "structure": "fcc", "space group": "Fm-3m (225)", "a, b and c in r²SCAN, Å": [3.576, 3.576, 3.576]}, "defects": [{"defect": "Si on the Cu site", "the added resistivity in the dilute limit, in µΩ·cm per at.%, as a mean over directions": {"r²SCAN": 3.35, "PBEsol": 3.15, "RPBE": 3.47, "LAK": 3.76}, "the methods' range, as % of their mean": 18, "that resistivity from the small cell, in r²SCAN": {"relaxed": 3.38, "with the host's atoms left on their sites": 3.31}, "the relaxed defect, in r²SCAN": {"nearest atoms' distances from it, Å (and those of their sites in the perfect crystal)": ["12 Cu at 2.52 (2.53)"], "largest move of a host atom, Å": 0.02, "swelling of the crystal at a fixed number of sites, Å³, from the stress": 0.5, "Bader charge, e": 0.09}, "search": {"starts": 1}}], "series": ["The resistivity of Si in place of an atom in conductors for wiring", "The resistivity of foreign atoms on the Cu site of Cu"], "structures, in r²SCAN": {"crystal": {"primitive vectors, Å": [[0.0, 1.7879, 1.7879], [1.7879, 0.0, 1.7879], [1.7879, 1.7879, 0.0]], "atoms, Å": ["Cu 0 0 0"], "supercell, in primitive vectors": [[6, 0, 0], [0, 6, 0], [0, 0, 6]]}, "Si on the Cu site": {"place in the crystal, Å": [0.0, 0.0, 0.0], "nearest atoms, from there": ["Si 0 0 0", "Cu 1.783 1.783 0", "Cu -1.783 -1.783 0", "Cu 1.783 0 1.783", "Cu 0 -1.783 1.783", "Cu -1.783 0 -1.783", "Cu 0 1.783 -1.783", "Cu 0 1.783 1.783", "Cu -1.783 0 1.783", "Cu -1.783 1.783 0", "Cu 0 -1.783 -1.783", "Cu 1.783 0 -1.783", "Cu 1.783 -1.783 0", "Cu 0 0 3.598", "Cu 0 3.598 0", "Cu -3.598 0 0", "Cu 3.598 0 0", "Cu 0 -3.598 0", "Cu 0 0 -3.598"]}}, "run_times": ["r²SCAN relaxation of the perfect crystal in our DFT code (1 atoms): 4 s on 8 vCPUs (AMD EPYC).", "r²SCAN relaxations from several starts, without symmetry, in our DFT code (64 atoms): 404 s on 16 vCPUs (AMD EPYC).", "r²SCAN search for lower electronic states in our DFT code (64 atoms): 287 s on 16 vCPUs (AMD EPYC).", "PBEsol stresses of the perfect crystal, for its volume, in our DFT code (1 atoms): 5 s on 8 vCPUs (AMD EPYC).", "PBEsol search for lower electronic states in our DFT code (64 atoms): 93 s on 16 vCPUs (AMD EPYC).", "RPBE stresses of the perfect crystal, for its volume, in our DFT code (1 atoms): 6 s on 8 vCPUs (AMD EPYC).", "RPBE search for lower electronic states in our DFT code (64 atoms): 99 s on 16 vCPUs (AMD EPYC).", "r²SCAN relaxation in our DFT code (216 atoms): 63 s on 16 vCPUs (AMD EPYC).", "r²SCAN residual resistivity in our DFT code, 3 runs (64 to 216 atoms): 28 to 221 s each on 16 vCPUs (AMD EPYC).", "PBEsol residual resistivity in our DFT code (216 atoms): 189 s on 16 vCPUs (AMD EPYC).", "RPBE residual resistivity in our DFT code (216 atoms): 229 s on 16 vCPUs (AMD EPYC).", "LAK stresses of the perfect crystal, for its volume, in our DFT code (1 atoms): 6 s on 8 vCPUs (AMD EPYC).", "LAK residual resistivity in our DFT code (216 atoms): 256 s on 16 vCPUs (AMD EPYC).", "r²SCAN single point on the perfect supercell in our DFT code, 2 runs (64 to 216 atoms): 12 to 35 s each on 16 vCPUs (AMD EPYC).", "PBEsol single point on the perfect supercell in our DFT code (216 atoms): 30 s on 16 vCPUs (AMD EPYC).", "RPBE single point on the perfect supercell in our DFT code (216 atoms): 32 s on 16 vCPUs (AMD EPYC).", "r²SCAN stresses of the perfect crystal, for its volume, in our DFT code (1 atoms): 7 s on 8 vCPUs (AMD EPYC)."]}